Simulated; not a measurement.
{"formula": "BaAl2TiO6", "space_group": "C2/c", "property": "refractive index and optical absorption", "method": {"name": "r²SCAN by independent particles, moved to HSE06's gap, without excitons, local fields, phonons or spin–orbit coupling", "program": "dft", "known_error": "In our tests on 54 crystals with direct gaps over 1.2 eV, it missed the refractive index measured below the gap by 3% on average, while Abbe numbers were about a quarter too high, and absorption near the edge was often only half the measured."}, "notes": ["The onsets share the error of HSE06's gap. In our tests on 35 oxides of early transition metals to which it gave over 4 eV, HSE06's gap was always wider than the measured one, mostly an edge of absorption, by 1.0 eV on average.", "The remaining notes are on the crystal's structure and ground state.", "In a wide-gap oxide of Ti, V, Nb, Ta, Mo or W, the gap in r²SCAN is typically 0 to 15% below the measured edge of absorption, by our tests."], "structure": {"cell": {"a": 8.602, "b": 11.494, "c": 6.236, "beta": 114.41}, "sites": [["Ba", "4e", 0, 0.1068, 0.25], ["Al", "8f", 0.122, 0.4285, 0.1552], ["Ti", "4e", 0, 0.7935, 0.25], ["O", "8f", 0.0772, 0.2829, 0.0277], ["O", "8f", 0.1206, 0.4598, 0.447], ["O", "8f", 0.1457, 0.0987, 0.7201]], "relaxed_in": "r²SCAN", "starting_structure": "a calculated one from the Alexandria database"}, "values": {"refractive_index_at_long_wavelengths": 1.78, "electronic_permittivity": 3.16, "refractive_index_at_589_nm": 1.8, "refractive_index_at_589_nm_by_polarisation": {"nearly perpendicular to the bc plane": 1.75, "along b": 1.82, "at 7° from c": 1.84}, "birefringence_at_long_wavelengths": 0.088, "birefringence_at_589_nm": 0.092, "abbe_number": 42, "onset_of_direct_absorption_at_1_per_μm_eV": 5.86, "onset_above_band_gap_eV": 0.03, "onset_of_direct_absorption_at_10_per_μm_eV": 6.17, "direct_absorption_at_589_nm_per_μm": 0, "efficiency_of_an_ideal_solar_cell_0.5_μm_thick_by_direct_absorption_percent": 0.0}, "ground_state": {"method": "r²SCAN", "program": "dft", "energy_above_hull_meV_per_atom": 114, "magnetic_order": "none"}, "notes_on_the_results": {"notes": ["Every transition is moved up by 1.19 eV, which makes the least direct gap 5.83 eV, as in HSE06. That is also its band gap.", "The transition across r²SCAN's least direct gap, at Γ, is weak: its Kane energy 2|p|²/m is 0.22 eV, as a mean over polarisations. That is summed over the 2 transitions within about 0.03 eV of the lowest. The first transition at that point whose mean Kane energy is 1 eV or more lies 0.91 eV higher.", "The polarisations' onsets lie close together: their spread, from where one reaches 1 per μm to where all do, is 0.04 eV.", "Up to 13 eV, the mean ε₂, smoothed by 0.1 eV, has peaks of 2.5 at 6.5 eV and 3.4 at 9.5 eV."]}, "run_times": {"this_property": ["HSE06 single point with band energies (20 atoms, 3×3×3 k-mesh, bands at 7 k-points): 19 s on 16 vCPUs (AMD EPYC).", "r²SCAN single point with independent-particle optics (20 atoms, 60 k-points, 30-point k-mesh for the optics, 145 bands, k·p interpolation between the k-points): 78 s on 4 vCPUs (AMD EPYC).", "r²SCAN single point with independent-particle optics (20 atoms, 60 k-points, 1 k-point for the optics, 59 empty bands): 25 s on 4 vCPUs (AMD EPYC).", "Together these used 12 vCPU-minutes."]}}